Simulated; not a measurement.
{"formula": "RbBiHgI6", "space_group": "P312", "property": "orbital make-up of the electronic states", "method": {"name": "r²SCAN+rVV10, with Löwdin's projections of the states", "program": "our DFT code", "known_error": "In our tests on 61 crystals, our DFT code and VASP agreed within 0.05 eV on a centre and 1 point on a share nine times in ten, but another choice of orbitals often changes a share by 10 to 60% of itself, and typically moves a centre by 0.1 eV, or by 0.3 for an early metal's d and 0.7 for a metal's p."}, "notes": ["Our DFT code projects the states on free atoms' orbitals, made orthogonal by Löwdin's method, and our own script averages over energy, so counts and shares are approximate.", "A shell's centre is the mean energy of the middle 80% of its filled states, over all its element's atoms, and its marks are the means around their 10% and 90% points. Its count includes its share of the bonds, so a formally empty shell has one too.", "Energies are from the valence-band top, and states are counted down to −17 eV. A shell may have gaps between its marks, so its centre is a mean and needn't be a level. Weight in a distant band can pull a mark far out, and the centre too.", "The shares of the highest filled and the lowest empty state are means over any states that are degenerate with them. Those within 0.3 eV can differ, since a flatter band nearby can outweigh that state.", "These states are calculated without spin–orbit coupling, which would split Bi 6p, Hg 5d, I 5p and Rb 4p.", "The remaining notes are on the crystal's structure and ground state.", "Without spin–orbit coupling, the gap in r²SCAN+rVV10 of a compound of Pb, Bi or Po can be far wider than the real one, as it is in PbTe and Bi₂Te₃.", "With spin–orbit coupling a gap in r²SCAN+rVV10 is usually too narrow, so it needn't be nearer the real one than the gap without."], "caution": "Some of these results are doubtful; see the notes after them.", "structure": {"cell": {"a": 7.85, "c": 7.685}, "sites": [["Rb", "1a", 0, 0, 0], ["Bi", "1d", "1/3", "2/3", 0.5], ["Hg", "1f", "2/3", "1/3", 0.5], ["I", "6l", 0.3762, 0.0062, 0.7331]], "relaxed_in": "r²SCAN+rVV10", "starting_structure": "a calculated one from the Alexandria database"}, "values": {"filled_shells": {"Rb 4p": {"electrons_per_atom": 6.0, "centre_eV": -9.84, "lower_mark_eV": -9.9, "upper_mark_eV": -9.7}, "Bi 6s": {"electrons_per_atom": 2.0, "centre_eV": -9.97, "lower_mark_eV": -12.4, "upper_mark_eV": -4.0}, "Bi 6p": {"electrons_per_atom": 2.3, "centre_eV": null, "lower_mark_eV": null, "upper_mark_eV": -2.1}, "Hg 5d": {"electrons_per_atom": 10.0, "centre_eV": -5.78, "lower_mark_eV": -5.9, "upper_mark_eV": -5.4}, "I 5p": {"electrons_per_atom": 5.4, "centre_eV": -1.11, "lower_mark_eV": -3.1, "upper_mark_eV": -0.2}}, "shares_within_0.3_eV_of_the_valence_band_top_percent": {"I 5p": 94, "Hg 5d": 3, "Bi 6s": 2, "the rest": 1}, "shares_within_0.3_eV_of_the_conduction_band_bottom_percent": {"I 5p": 44, "Bi 6p": 2, "the rest": 54}, "shares_of_the_highest_filled_state_percent": {"I 5p": 94, "Hg 5d": 5, "the rest": 1}, "shares_of_the_lowest_empty_state_percent": {"I 5p": 37, "the rest": 63}}, "ground_state": {"method": "r²SCAN+rVV10", "program": "our DFT code", "energy_above_hull_meV_per_atom": 62, "magnetic_order": "none"}, "notes_on_the_results": {"notes": ["Part of Bi 6p lies far down, among the s bands, which pull its lower mark down to −9.9 eV, and can pull its centre too, which comes out at −3.34 eV, so neither is given as a value.", "The highest energy at which Rb 4p holds most of the states is −9.76 eV, and the next band begins 0.15 eV above that.", "The rest of the states lies in shells that aren't named, such as most elements' outer s, or in no orbital, as between the atoms. At the conduction-band bottom it is so large that the named shells are a poor description. Most metals' empty p shells aren't projected on, so their neighbours' counts and shares take in part of that weight."]}, "run_times": {"this_property": ["Our DFT code, r²SCAN+rVV10 single point with density of states (9 atoms, 4×4×4 k-mesh, 8×8×8 k-mesh for the density of states): 62 s on 16 vCPUs (Intel Xeon)."]}}